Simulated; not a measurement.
{"formula": "Co5PtS8", "space_group": "F-43m", "property": "surface energy and work function", "of": {"face": "(1 1 1)", "terminations": ["Pt, with 3 S at 0.76 Å beneath it as cut", "Co, with Co at 0.68 Å and 3 S at 1.43 Å beneath it as cut"]}, "method": {"name": "r²SCAN on a slab", "program": "dft", "known_error": "In our r²SCAN tests on four faces of Fe and Ni, work functions were 0.25 to 1.0 eV too low, and Fe's mean surface energy matched measurement; other magnets' are untested."}, "notes": ["The slab was started in the crystal's magnetic order, and no other was tried at the face.", "The surface stress is rough: in our test on one face of a metal, it went from 0.8 to 1.9 N/m with the mesh and the thickness.", "The moments are sizes, for each element's outermost atoms, however deep those lie. Each is within a sphere whose radius is about 0.4 of its atom's shortest bond, so a change in that bond at the face changes the value by that alone.", "The cut breaks 10.3 Co–S (2.23 to 2.24 Å) and 2.6 Pt–S (2.29 Å) bonds per nm², for the two new faces together.", "The slab's two sides differ, so its energy and stress are their means, and any pair of numbers is in the order of the terminations.", "The slab is bare and stoichiometric. A learned potential (PET-OMat) chose its cut and starting positions, from which r²SCAN relaxed it, with its middle held. A reconstruction may have been missed, and no other thickness was tried.", "The values leave out spin–orbit coupling.", "The remaining notes are on the crystal's structure and ground state.", "Without a U, r²SCAN can turn an insulating sulfide or selenide with moments into a metal, as r²SCAN did GaV₄S₈ in our tests, though most such metals had no gap in HSE06 either.", "r²SCAN can give a metal moments that are too large, or that the real one lacks, and can choose the wrong order."], "caution": "Some of these results are doubtful; see the notes after them.", "structure": {"cell": {"a": 9.466}, "sites": [["Co", "4a", 0, 0, 0], ["Co", "16e", 0.625, 0.625, 0.625], ["Pt", "4c", 0.25, 0.25, 0.25], ["S", "16e", 0.3897, 0.3897, 0.3897], ["S", "16e", 0.8641, 0.8641, 0.8641]], "relaxed_in": "r²SCAN", "starting_structure": "a guess, made by putting other elements into another crystal's structure, and relaxing or resizing it with learned potentials", "slab": {"atoms": 28, "thickness_A": 10.9, "surface_cell": {"a": 6.69, "b": 6.69, "gamma": 120.0}}}, "values": {"mean_surface_energy_J_per_m2": 1.08, "work_function_eV": [5.6, 4.18], "mean_tensile_surface_stress_averaged_over_directions_N_per_m": -0.8, "outer_atoms_move_out_from_slab_middle_A": [{"Pt": -0.24}, {"Co": -0.82}], "moment_within_spheres_of_topmost_atoms_μB": [{"Co": 0.07}, {"Co": 1.63}], "their_moment_within_spheres_in_the_crystal_μB": [{"Co": 0.09}, {"Co": 0.09}]}, "ground_state": {"method": "r²SCAN", "program": "dft", "energy_above_hull_meV_per_atom": 51, "magnetic_order": "ferromagnetic"}, "notes_on_the_results": {"notes": ["The final run leaves forces of up to 0.98 eV/Å, so the slab isn't fully relaxed.", "Another cut of this face gives 1.08 J/m², as the mean of its two sides."]}, "run_times": {"this_property": ["The learned potential PET-OMat, first guess at the structure, which DFT may not use (14 atoms): 7 s on 4 vCPUs (AMD EPYC).", "The learned potential PET-OMat, screening and relaxations of candidate slabs, 3 runs (at most 96 atoms): from 67 s (1 face) to 5.9 min (7 faces) on 16 vCPUs (AMD EPYC), summing to 8.8 min.", "r²SCAN relaxation in a fixed cell, 4 runs (spin-polarised, cell with vacuum, 6 steps): from 48 s (28 atoms, 36 k-points) to 10 min (84 atoms, 18 k-points) on 16 vCPUs (AMD EPYC), summing to 23 min.", "r²SCAN single point, 8 runs (spin-polarised): from 35 s (28 atoms, 81 k-points, cell with vacuum) to 12 min (84 atoms, 45 k-points, cell with vacuum) on 16 vCPUs (AMD EPYC), summing to 37 min.", "Together these used 18 vCPU-hours.", "These runs were for 4 cuts of its faces together."]}}